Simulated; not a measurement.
{"formula": "NiNb2O6", "space_group": "P1", "property": "surface energy and band edges", "of": {"face": "(1 1 1)", "terminations": ["Ni, with O at 0.35 Å and NbO2 at 0.62 Å beneath it as cut", "O, with 2 O at 0.45 Å beneath it as cut"]}, "method": {"name": "r²SCAN+U (U = 2.4 eV on Ni) on a slab", "program": "dft"}, "notes": ["The cut breaks 8.6 Ni–O (2.05 to 2.12 Å) and 6.5 Nb–O (2.01 to 2.21 Å) bonds per nm², for the two new faces together.", "The slab's two sides differ, so its energy and stress are their means, and any pair of numbers is in the order of the terminations.", "With a U, the d or f electrons at a face may have several states, and no other was sought.", "The slab is bare and stoichiometric. A learned potential (PET-OMat) chose its cut.", "The remaining notes are on the crystal's structure and ground state.", "In our tests on oxides of divalent Mn or Ni, the gap in r²SCAN with a U was mostly too narrow, by up to 1.8 eV.", "r²SCAN+U can choose the wrong magnetic order, or give one to a crystal that really has none."], "caution": "Some of these results are doubtful; see the notes after them.", "values": {"mean_surface_energy_J_per_m2": null, "ionisation_energy_eV": null, "electron_affinity_eV": null}, "structure": {"cell": {"a": 5.612, "b": 5.613, "c": 7.392, "alpha": 71.95, "beta": 72, "gamma": 71.85}, "sites": [["Ni", "1a", 0, 0, 0], ["Ni", "1a", 0.3181, 0.3188, 0.676], ["Nb", "1a", 0.0201, 0.9939, 0.5262], ["Nb", "1a", 0.3257, 0.3003, 0.1546], ["Nb", "1a", 0.6588, 0.66, 0.8121], ["Nb", "1a", 0.674, 0.636, 0.3203], ["O", "1a", 0.0222, 0.6189, 0.1776], ["O", "1a", 0.0942, 0.093, 0.2145], ["O", "1a", 0.2306, 0.2302, 0.4594], ["O", "1a", 0.3103, 0.7051, 0.5], ["O", "1a", 0.3651, 0.9463, 0.8361], ["O", "1a", 0.423, 0.4236, 0.8777], ["O", "1a", 0.558, 0.5536, 0.1354], ["O", "1a", 0.6204, 0.0175, 0.1785], ["O", "1a", 0.7058, 0.307, 0.5003], ["O", "1a", 0.7749, 0.7731, 0.5305], ["O", "1a", 0.8895, 0.8877, 0.7988], ["O", "1a", 0.9451, 0.3656, 0.836]], "relaxed_in": "r²SCAN+U (U = 2.4 eV on Ni)", "starting_structure": "a calculated one from the Alexandria database", "slab": {"atoms": 90, "thickness_A": 22.0, "surface_cell": {"a": 6.59, "b": 7.77, "gamma": 115.0}}}, "ground_state": {"method": "r²SCAN+U", "program": "dft", "energy_above_hull_meV_per_atom": 62, "magnetic_order": "ferrimagnetic"}, "notes_on_the_results": {"notes": ["As cut, the slab has an electric field inside, from a polar cut or from charge that passes between its sides, and it wasn't relaxed. Another termination of this face needn't have one. Such a field tilts a slab's levels, and makes its energy depend on its thickness. So its figures are unreliable, and none is given as a value.", "The remaining notes are on the crystal's structure and ground state.", "The crystal lies 62 meV per atom above another structure of this formula, a measured one (COD 2002316) in space group Pbcn.", "Its opposed Ni moments are equal, as in an antiferromagnet, and it counts as ferrimagnetic only because no symmetry relates their sites."], "on_the_method": {"known_error": "None applies, since it gives no value."}}, "run_times": {"this_property": ["The learned potential PET-OMat, first guess at the structure, which DFT may not use (18 atoms): 17 s on 4 vCPUs (AMD EPYC).", "The learned potential PET-OMat, screening and relaxations of candidate slabs, 4 runs: from 63 s (at most 96 atoms, 1 face) to 8.6 min (at most 96 atoms, 15 faces) on 16 vCPUs, summing to 15 min.", "r²SCAN+U single point, 13 runs (spin-polarised): from 10 s (18 atoms, 72 k-points) to 34 min (90 atoms, 63 k-points, cell with vacuum) on 16 vCPUs, summing to 1.8 h.", "r²SCAN+U single point (108 atoms, 54 k-points, spin-polarised, cell with vacuum): 23 min on 32 vCPUs (Intel Xeon).", "r²SCAN+U single point with band energies (18 atoms, 48 k-points, bands at 1 k-point, spin-polarised): 19 s on 16 vCPUs (Intel Xeon).", "HSE06 single point with band energies (18 atoms, 48 k-points, bands at 4 k-points, spin-polarised): 2.3 min on 16 vCPUs (Intel Xeon).", "Together these used 45 vCPU-hours.", "These runs were for 4 cuts of its faces together."]}}